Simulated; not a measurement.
{"formula": "BaMg2RhIn", "space_group": "P4/mmm", "property": "plasma frequency and Fermi velocity", "method": {"name": "r²SCAN", "program": "The DFT code and BoltzTraP2 26.3.1", "known_error": "In our tests on 28 metals, its plasma frequencies missed the measured ones by 13% in the median and were mostly too high, most of all in the magnets Fe and FeSn, at 1.7 and 2.6 times the measured."}, "notes": ["BoltzTraP2 interpolated the bands from 945 irreducible k-points. The sums over the Fermi surface are at 300 K, without spin–orbit coupling. The plasma frequency is Drude's, unscreened. All electrons are taken to have one mean free path λ, which isn't calculated. Correlations that make electrons heavier are left out.", "These are the figures of the magnetic order that is given, and can change much with that order."], "caution": "The crystal's structure or ground state is in some doubt; see the notes after the results.", "values": {"plasma_frequency_eV": 3.16, "rms_fermi_velocity_1e5_m_per_s": 4.52, "resistivity_times_mean_free_path_1e-16_ohm_m2": 24.9, "lowest_plasma_frequency_eV": 2.98, "highest_plasma_frequency_eV": 3.49, "resistivity_times_mean_free_path_along_best_axis_1e-16_ohm_m2": 20.2, "resistivity_times_mean_free_path_along_worst_axis_1e-16_ohm_m2": 28.2, "spin_polarisation_of_current_percent": 12}, "structure": {"cell": {"a": 5.104, "c": 5.181}, "sites": [["Ba", "1a", 0, 0, 0], ["Mg", "2e", 0, 0.5, 0.5], ["Rh", "1d", 0.5, 0.5, 0.5], ["In", "1c", 0.5, 0.5, 0]], "relaxed_in": "r²SCAN", "starting_structure": "a calculated one from the Alexandria database"}, "ground_state": {"method": "r²SCAN", "program": "dft", "energy_above_hull_meV_per_atom": 66, "magnetic_order": "ferromagnetic"}, "notes_on_the_results": {"notes": ["The plasma frequency is 2.98 eV in the ab plane and 3.49 along c, with a root mean square of 3.16.", "The resistivity times λ is 28.2 × 10⁻¹⁶ Ω m² in the ab plane and 20.2 along c, with a harmonic mean of 24.9.", "The mean plasma frequency is 2.36 eV for the majority spin and 2.10 eV for the minority spin, which add in squares. In these sums the two spins have 0.34 and 0.17 states per eV and atom, with root-mean-square velocities of 4.15 and 5.19 × 10⁵ m/s. With one relaxation time, the current's spin polarisation is 12%, in favour of the majority spin.", "The remaining notes are on the crystal's structure and ground state.", "DFT often gives a metal weak moments that the real one lacks, so this one's may not be real."]}, "run_times": {"this_property": ["r²SCAN single point with band energies (5 atoms, 640 k-points, bands at 70 k-points, spin-polarised): 26 s on 4 vCPUs (AMD EPYC).", "r²SCAN single point with band energies, 6 runs (5 atoms, 640 k-points, spin-polarised): from 10 s to 16 s (both of those: bands at 320 k-points) on 16 vCPUs (AMD EPYC), summing to 79 s.", "BoltzTraP2, band interpolation and Boltzmann transport, 4 runs (5 atoms, 8 bands): from 7 s (70 irreducible k-points) to 20 s (945 irreducible k-points) on 4 vCPUs (AMD EPYC), summing to 50 s.", "Together these used 26 vCPU-minutes."]}}